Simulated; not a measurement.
{"formula": "KPu4Cl12", "space_group": "Im-3", "property": "magnetic ground state among collinear orders", "method": {"name": "r²SCAN+U (U = 1 eV on Pu)", "program": "dft", "known_error": "Our tests don't give its error for the magnetic order of a compound of Np or Pu, and it can choose the wrong order, or give one to a crystal that really has none."}, "notes": ["The moments are spins alone, and a site's is that within a sphere whose radius is about 0.4 of its atom's shortest bond.", "The values with spin–orbit coupling rest on a further run, with no atom moved and the spins started along c. All the others leave it out. A small change in an actinide's spin doesn't show that the coupling matters little.", "The polarisation is averaged over about 0.1 eV.", "The moments on plutonium are the spins alone, without the orbital moment, which opposes the spin and is usually as large or larger. The real moments on plutonium, and their order, may be quite different, or they may vanish. With five 5f electrons plutonium's real moment is about 1 μB at most, and with six it is zero, so a larger spin here doesn't mean a larger real moment."], "caution": "Some of these results are doubtful; see the notes after them.", "values": {"magnetic_order": "ferromagnetic", "kind_of_order_is_decided_in_this_method": false, "net_moment_μB_per_formula_unit": 21.0, "magnetisation_T": 0.43, "site_moments_μB": {"Pu": 4.93}, "spin_polarisation_at_fermi_level_percent": 100, "whole_band_gap_of_the_insulating_spin_eV": 6.14, "with_spin_orbit": {"sizes_of_spin_moments_μB": {"Pu": 4.77}, "net_spin_moment_μB_per_formula_unit": 20.43}, "without_it_on_the_same_k_points": {"sizes_of_spin_moments_μB": {"Pu": 4.93}, "net_spin_moment_μB_per_formula_unit": 21.0}, "list_of_orders": [{"order": "parallel spins", "energy_meV_per_magnetic_atom": 0}, {"order": "spins opposed in half of the Pu–Pu pairs at 5.23 Å, none at 5.26 Å and all at 7.40 Å", "energy_meV_per_magnetic_atom": 1.7}, {"order": "spins opposed in 1/4 of the Pu–Pu pairs at 5.23 Å, none at 5.26 Å and half at 7.40 Å", "energy_meV_per_magnetic_atom": 5.6}, {"order": "spins opposed in half of the Pu–Pu pairs at 5.23 Å, none at 5.26 Å and half at 7.40 Å", "energy_meV_per_magnetic_atom": 6.4}, {"order": "spins opposed in all of the Pu–Pu pairs at 5.23 Å, all at 5.26 Å and none at 7.40 Å", "energy_meV_per_magnetic_atom": 31}]}, "structure": {"cell": {"a": 10.479}, "sites": [["K", "2a", 0, 0, 0], ["Pu", "8c", 0.25, 0.25, 0.25], ["Cl", "24g", 0, 0.1759, 0.291]], "relaxed_in": "r²SCAN+U (U = 1 eV on Pu)", "starting_structure": "a calculated one from the Alexandria database"}, "ground_state": {"method": "r²SCAN+U", "program": "dft", "energy_above_hull_meV_per_atom": 63}, "notes_on_the_results": {"notes": ["By their coarse meshes of k-points, the list's energies can be several meV off.", "The magnetic order is undecided, since the lowest states are too close to rank with confidence. One of them has opposed spins and no net moment, and the values are for another. The pairs that Cl bridges at over 140° are Pu–Cl–Pu at 5.24 Å (143°).", "This is the lowest state found from 11 collinear starts. The list's distances and energies, per Pu, are from rougher runs with fewer k-points, on the structure relaxed from parallel spins. With the full k-points, and relaxed only where that promised a gain, the best other state lies 1.7 meV per Pu higher. The list leaves out further states, from +9.6 up.", "An order of the f orbitals strains the crystal by up to 0.3% and shifts atoms by up to 0.01 Å, which is averaged out in the structure that is given.", "The electrons with a U may settle in several states, and this is the lowest that a search found in this cell. The orbitals with a U have less symmetry than the starting structure, and the atoms were free to follow. A run that starts from free atoms' orbitals, with high parallel spins, ends instead in another metallic state. That lies 12 meV per atom above the lowest state that a search of the orbitals finds, with both on a starting guess that a learned potential had relaxed and DFT hadn't.", "The ground state's Fermi level lies less than 0.1 eV above a gap of about 1.3 eV, with 1 electron between them for every 17 atoms. It is a half-metal, with its gap in the minority spin.", "The crystal comes out as a metal with its U, which suits insulators: a U favours moments, and an order of charges or orbitals that would open a gap can be missed."]}}